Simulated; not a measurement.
{"material": "amorphous Ga₀.₇Si₀.₃O₁.₆₅ on 4H-SiC", "family": "amorphous insulators on GaN and silicon carbide", "design": {"channel": "4H-SiC", "host": "Ga", "guest": "Si", "share": 0.3, "nitrogen": 0}, "what": "one cell of amorphous Ga₀.₇Si₀.₃O₁.₆₅", "formula": "Ga32O76Si14", "method": "Quenched from the melt with the learned potential PET-MAD, which also gave the vibrations, and relaxed with its cell in r²SCAN (our DFT code). The gap with vibrations is from one snapshot, so its difference from the gap at rest is noisy. A gap is at Γ. It passes over one filled level for every 20 anions, and up to as many empty ones that are spread over fewer than ten atoms. The optical permittivity is from r²SCAN in VASP.", "check_against_measurements": {"summary": "Barriers for holes were compared with 18 photoemission values from three groups, mostly of simple oxides on GaN. A change of insulator within one group's values was 0.63 eV off, against 1.03 eV for predicting no change, but among the metal oxides alone it was hardly better than predicting no change. Barriers for electrons failed the same check (1.6 eV off, no better than no change), and oxynitrides, the interface's own dipole and the other properties are unchecked.", "properties": {"barrier for holes": {"bar": "missed, with an error in a change of 0.63 eV, where 0.5 was allowed and predicting no change gives 1.03", "least_change_taken_as_resolved": "0.65 eV"}}, "failed": {"barrier for electrons": "an error in a change of 1.63 eV, against a bar of 0.50 and 1.60 for predicting no change"}}, "known_limit": "Against 12 measured cases on GaN and SiC, ten of this method's conduction edges were within about 0.8 eV, as often high as low. MgO's was about 3 eV too low, and that of an oxide of Al and Ti 1.5 eV too high. So a change in the barrier for electrons between insulators was no better than predicting none.", "caveats": ["By our own rule, a cell is partly crystallised if its cations' strongest Bragg peak is over half a perfect crystal's. Glassy ones have 0.15 to 0.4 of it, and some lie between.", "The hybrid's gaps of these glasses can miss those of real films by about 2 eV either way. Silica's is 9.9 eV against a measured 8.9 (Afanas'ev and Stesmans, 2000), and MgO's barriers on GaN are 2.3 eV for holes and 0.1 for electrons, against a measured 1.2 and 2.8 (Supardan and colleagues, 2019)."], "quench_ps": 14.4, "partly_crystallised": false, "density_g_cm3": 3.901, "optical_permittivity_zz": 2.85, "gap_ev": {"r2scan": 3.115, "hse06": 4.301, "dielectric_dependent_pbe0": 6.091, "dielectric_dependent_pbe0_with_vibrations": 5.756}, "cations": {"Ga": {"anions_around": 4.188, "median_bond_angstrom": 1.871}, "Si": {"anions_around": 4.0, "median_bond_angstrom": 1.619}}, "largest_force_left_ev_angstrom": 0.035, "structure_from_learned_potential": {"lattice_angstrom": [[11.812, 0.0, 0.0], [0.0, 11.812, 0.0], [0.0, 0.0, 11.812]], "sites_fractional": [["O", 0.5391, 0.3494, 0.0327], ["O", 0.2991, 0.7034, 0.9372], ["O", 0.4764, 0.7857, 0.3411], ["O", 0.8601, 0.5631, 0.3501], ["Ga", 0.2985, 0.5408, 0.9733], ["O", 0.0166, 0.7758, 0.9873], ["O", 0.731, 0.4547, 0.0226], ["Ga", 0.7976, 0.0596, 0.9803], ["Ga", 0.5655, 0.2102, 0.9747], ["Si", 0.7695, 0.0028, 0.3932], ["O", 0.5891, 0.2624, 0.4838], ["O", 0.1797, 0.3811, 0.2872], ["O", 0.0669, 0.9611, 0.5631], ["Ga", 0.7952, 0.8912, 0.7429], ["O", 0.2334, 0.1624, 0.2683], ["Ga", 0.0559, 0.114, 0.9042], ["O", 0.0152, 0.686, 0.2522], ["Si", 0.3771, 0.8103, 0.9797], ["O", 0.2863, 0.9304, 0.6195], ["Ga", 0.2445, 0.6444, 0.7827], ["O", 0.6502, 0.8299, 0.7381], ["O", 0.8566, 0.9388, 0.0707], ["O", 0.2169, 0.3596, 0.683], ["Ga", 0.9093, 0.5701, 0.4936], ["O", 0.5524, 0.5762, 0.0686], ["O", 0.3764, 0.7412, 0.721], ["Ga", 0.5861, 0.8196, 0.4492], ["O", 0.7348, 0.7525, 0.9992], ["O", 0.8348, 0.3177, 0.1756], ["O", 0.0029, 0.4421, 0.5104], ["Ga", 0.4925, 0.2274, 0.3725], ["Ga", 0.2104, 0.2154, 0.7269], ["O", 0.3827, 0.002, 0.2383], ["O", 0.2291, 0.7378, 0.2722], ["Ga", 0.0701, 0.4058, 0.8737], ["Ga", 0.7279, 0.3113, 0.2779], ["O", 0.396, 0.1254, 0.4206], ["O", 0.1008, 0.2528, 0.8505], ["Ga", 0.3431, 0.7044, 0.3636], ["O", 0.5384, 0.356, 0.7322], ["Si", 0.8584, 0.4952, 0.0131], ["O", 0.0856, 0.7918, 0.4335], ["O", 0.7408, 0.4069, 0.8031], ["O", 0.0733, 0.8958, 0.2241], ["Si", 0.198, 0.0086, 0.5461], ["O", 0.6432, 0.9468, 0.3944], ["Si", 0.3094, 0.0689, 0.3316], ["O", 0.8619, 0.9456, 0.6191], ["Ga", 0.9693, 0.0665, 0.6359], ["O", 0.9619, 0.699, 0.5706], ["Ga", 0.879, 0.7278, 0.9373], ["Ga", 0.9433, 0.2658, 0.089], ["O", 0.9534, 0.3972, 0.988], ["O", 0.9597, 0.2111, 0.597], ["O", 0.633, 0.4382, 0.2242], ["O", 0.441, 0.1221, 0.9803], ["Ga", 0.1064, 0.4463, 0.6303], ["Ga", 0.1253, 0.7185, 0.58], ["O", 0.2919, 0.7372, 0.5128], ["O", 0.7307, 0.2556, 0.6464], ["O", 0.7851, 0.5445, 0.602], ["O", 0.6768, 0.1229, 0.053], ["O", 0.9912, 0.4528, 0.7428], ["O", 0.012, 0.0239, 0.7811], ["Ga", 0.5854, 0.9313, 0.8423], ["Si", 0.3754, 0.0505, 0.8842], ["O", 0.9185, 0.1554, 0.9774], ["O", 0.5124, 0.8098, 0.927], ["O", 0.7614, 0.1015, 0.4902], ["Si", 0.3581, 0.8168, 0.6049], ["O", 0.0909, 0.976, 0.9688], ["O", 0.6303, 0.4991, 0.4415], ["Ga", 0.4657, 0.8788, 0.2133], ["Ga", 0.6523, 0.0723, 0.197], ["Ga", 0.501, 0.4967, 0.766], ["O", 0.7932, 0.7404, 0.2339], ["O", 0.6537, 0.2054, 0.8489], ["O", 0.1592, 0.5308, 0.8971], ["O", 0.4921, 0.8285, 0.5756], ["O", 0.7341, 0.9811, 0.8611], ["O", 0.2702, 0.1148, 0.8276], ["O", 0.612, 0.9213, 0.1607], ["Ga", 0.9514, 0.8545, 0.5102], ["Ga", 0.0554, 0.8685, 0.8406], ["O", 0.0309, 0.2294, 0.3489], ["Ga", 0.8442, 0.4978, 0.7483], ["Si", 0.1034, 0.7824, 0.2948], ["O", 0.1797, 0.5853, 0.6404], ["O", 0.8659, 0.5762, 0.8961], ["O", 0.3275, 0.9307, 0.9402], ["Si", 0.7152, 0.2282, 0.5145], ["O", 0.7858, 0.0608, 0.27], ["O", 0.4011, 0.7886, 0.1103], ["O", 0.1416, 0.7732, 0.7423], ["O", 0.4302, 0.3578, 0.3161], ["O", 0.6828, 0.7125, 0.5031], ["O", 0.588, 0.6182, 0.8248], ["O", 0.1923, 0.1327, 0.5977], ["O", 0.8893, 0.5751, 0.1184], ["Ga", 0.5244, 0.4808, 0.3364], ["Ga", 0.3108, 0.4408, 0.2449], ["Ga", 0.7474, 0.8426, 0.1336], ["Si", 0.6092, 0.4519, 0.0848], ["O", 0.3266, 0.4696, 0.0981], ["O", 0.2288, 0.9915, 0.4136], ["O", 0.0856, 0.2412, 0.1308], ["O", 0.3626, 0.5285, 0.8239], ["O", 0.7974, 0.3065, 0.4265], ["O", 0.4703, 0.0114, 0.7905], ["O", 0.3897, 0.5616, 0.3266], ["Ga", 0.5399, 0.7235, 0.7079], ["Ga", 0.9589, 0.29, 0.4657], ["O", 0.8676, 0.9097, 0.3992], ["O", 0.9046, 0.804, 0.8046], ["Ga", 0.5999, 0.6782, 0.9661], ["Si", 0.6639, 0.3041, 0.7567], ["Ga", 0.0159, 0.9018, 0.0848], ["Si", 0.6599, 0.5835, 0.5412], ["Si", 0.1321, 0.2548, 0.2606], ["Si", 0.8872, 0.6415, 0.2413], ["O", 0.6055, 0.2055, 0.262], ["O", 0.5487, 0.5855, 0.6262]]}, "structure_after_r2scan": {"lattice_angstrom": [[11.682, 0.095, -0.034], [0.095, 11.792, 0.024], [-0.034, 0.024, 11.867]], "sites_fractional": [["O", 0.5379, 0.3496, 0.0324], ["O", 0.2983, 0.704, 0.9369], ["O", 0.475, 0.7873, 0.3401], ["O", 0.8591, 0.5625, 0.3526], ["Ga", 0.3012, 0.541, 0.9743], ["O", 0.0189, 0.7729, 0.9892], ["O", 0.731, 0.4527, 0.0235], ["Ga", 0.7983, 0.0602, 0.9792], ["Ga", 0.562, 0.211, 0.9727], ["Si", 0.7692, 0.0002, 0.3895], ["O", 0.5879, 0.2599, 0.4844], ["O", 0.173, 0.39, 0.2859], ["O", 0.0651, 0.967, 0.5612], ["Ga", 0.7956, 0.8924, 0.7443], ["O", 0.2424, 0.1758, 0.2769], ["Ga", 0.0603, 0.1126, 0.9018], ["O", 0.0073, 0.6928, 0.2555], ["Si", 0.3773, 0.8087, 0.9809], ["O", 0.2862, 0.9309, 0.6149], ["Ga", 0.2477, 0.6455, 0.7832], ["O", 0.6503, 0.8318, 0.7379], ["O", 0.8561, 0.9368, 0.0692], ["O", 0.2211, 0.3584, 0.6835], ["Ga", 0.9094, 0.5722, 0.4954], ["O", 0.55, 0.5762, 0.0647], ["O", 0.3784, 0.743, 0.7199], ["Ga", 0.5867, 0.8209, 0.4466], ["O", 0.7348, 0.7535, 0.9985], ["O", 0.8369, 0.3152, 0.1771], ["O", 0.0055, 0.4439, 0.5131], ["Ga", 0.492, 0.2244, 0.3723], ["Ga", 0.2068, 0.2146, 0.726], ["O", 0.3674, 0.9962, 0.2285], ["O", 0.225, 0.736, 0.2723], ["Ga", 0.0706, 0.4074, 0.8761], ["Ga", 0.7298, 0.3117, 0.2789], ["O", 0.4097, 0.108, 0.413], ["O", 0.098, 0.2545, 0.8491], ["Ga", 0.3424, 0.7054, 0.3625], ["O", 0.5427, 0.3588, 0.727], ["Si", 0.8585, 0.4954, 0.0162], ["O", 0.0868, 0.7943, 0.4356], ["O", 0.7491, 0.3977, 0.803], ["O", 0.0715, 0.8995, 0.2247], ["Si", 0.1971, 0.012, 0.5431], ["O", 0.6402, 0.9501, 0.3933], ["Si", 0.3097, 0.0676, 0.3288], ["O", 0.8604, 0.9462, 0.6201], ["Ga", 0.9652, 0.0684, 0.6369], ["O", 0.963, 0.6997, 0.5716], ["Ga", 0.8806, 0.7269, 0.9384], ["Ga", 0.9454, 0.2636, 0.0889], ["O", 0.9564, 0.3977, 0.9917], ["O", 0.9626, 0.2142, 0.5996], ["O", 0.6315, 0.4382, 0.2238], ["O", 0.4329, 0.1292, 0.9787], ["Ga", 0.1095, 0.4489, 0.6337], ["Ga", 0.1281, 0.7187, 0.5807], ["O", 0.2942, 0.7359, 0.5122], ["O", 0.7317, 0.2463, 0.6464], ["O", 0.7851, 0.5439, 0.6031], ["O", 0.6752, 0.1233, 0.0514], ["O", 0.9937, 0.4583, 0.745], ["O", 0.0095, 0.0239, 0.7811], ["Ga", 0.584, 0.9308, 0.8432], ["Si", 0.37, 0.0503, 0.8875], ["O", 0.9212, 0.1536, 0.9785], ["O", 0.5118, 0.808, 0.9255], ["O", 0.7671, 0.1009, 0.4841], ["Si", 0.3598, 0.8169, 0.6027], ["O", 0.0913, 0.9729, 0.9676], ["O", 0.6299, 0.4957, 0.4427], ["Ga", 0.4628, 0.8786, 0.2109], ["Ga", 0.6523, 0.0738, 0.1951], ["Ga", 0.5055, 0.499, 0.764], ["O", 0.7808, 0.7368, 0.2336], ["O", 0.6506, 0.2031, 0.8476], ["O", 0.1617, 0.53, 0.8972], ["O", 0.4944, 0.829, 0.5737], ["O", 0.7338, 0.9814, 0.8616], ["O", 0.2579, 0.1079, 0.8295], ["O", 0.6083, 0.924, 0.159], ["Ga", 0.9515, 0.8558, 0.513], ["Ga", 0.0559, 0.8678, 0.8409], ["O", 0.0327, 0.2321, 0.3525], ["Ga", 0.8434, 0.4985, 0.7504], ["Si", 0.0994, 0.7856, 0.2969], ["O", 0.1844, 0.5858, 0.6419], ["O", 0.8636, 0.5755, 0.8988], ["O", 0.3269, 0.9315, 0.9469], ["Si", 0.7163, 0.2261, 0.5137], ["O", 0.788, 0.054, 0.2656], ["O", 0.4042, 0.7829, 0.11], ["O", 0.1432, 0.775, 0.7411], ["O", 0.4274, 0.356, 0.3185], ["O", 0.6838, 0.7103, 0.4989], ["O", 0.596, 0.6175, 0.8223], ["O", 0.1973, 0.136, 0.5948], ["O", 0.888, 0.5745, 0.1218], ["Ga", 0.5232, 0.4777, 0.3375], ["Ga", 0.3085, 0.4429, 0.2457], ["Ga", 0.7453, 0.8435, 0.1321], ["Si", 0.6076, 0.4515, 0.0847], ["O", 0.3279, 0.4693, 0.0996], ["O", 0.2247, 0.9964, 0.4106], ["O", 0.0886, 0.2399, 0.135], ["O", 0.3676, 0.5307, 0.8259], ["O", 0.7975, 0.3077, 0.4283], ["O", 0.4657, 0.0121, 0.7941], ["O", 0.3889, 0.562, 0.3263], ["Ga", 0.5427, 0.7244, 0.7071], ["Ga", 0.9605, 0.2934, 0.4689], ["O", 0.8641, 0.9017, 0.3998], ["O", 0.9063, 0.8027, 0.8057], ["Ga", 0.6023, 0.6764, 0.964], ["Si", 0.6666, 0.3004, 0.755], ["Ga", 0.0174, 0.8999, 0.0841], ["Si", 0.6596, 0.5826, 0.5395], ["Si", 0.1325, 0.2607, 0.2639], ["Si", 0.8814, 0.6418, 0.2437], ["O", 0.6082, 0.2062, 0.2634], ["O", 0.5485, 0.5874, 0.6246]]}, "run_times": ["r²SCAN and HSE06 on the channel's crystal in our DFT code (8 atoms): 8 s on 16 vCPUs (Intel Xeon).", "melt, quench and vibrations of the glass with PET-MAD, 6 runs (122 atoms): 1,129 to 1,487 s each on 4 vCPUs (Intel Xeon).", "r²SCAN relaxation of the glass in our DFT code, 6 runs (122 atoms): 143 to 1,063 s each on 16 vCPUs (AMD EPYC, Intel Xeon).", "levels of the glass in our DFT code, once with HSE06 and twice with dielectric-dependent PBE0, 6 runs (122 atoms): 358 to 1,308 s each on 16 vCPUs (AMD EPYC, Intel Xeon).", "melt and quench of the insulator on the channel with PET-MAD, 10 runs (294 atoms): 701 to 1,653 s each on 16 vCPUs (AMD EPYC, Intel Xeon).", "r²SCAN relaxation of the stack in our DFT code, 10 runs (390 atoms): 196 to 499 s each on 16 vCPUs (AMD EPYC, Intel Xeon)."]}